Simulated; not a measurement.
{"formula": "Ba2ScTaS6", "space_group": "R-3m", "property": "elastic stiffness", "method": {"name": "r²SCAN, from the stresses under small strains with the atoms relaxed, at 0 K", "program": "dft", "known_error": "In our tests of r²SCAN on semiconductors and insulators without moments, the bulk modulus was typically 6% from the measured one (167 crystals), and the shear modulus 4%, mostly too high (57). The strained cells have tetrahedra with Blöchl's correction."}, "notes": ["The values leave out spin–orbit coupling."], "caution": "Some of these results are doubtful; see the notes after them.", "structure": {"cell": {"a": 6.947, "c": 35.265}, "sites": [["Ba", "6c", 0, 0, 0.1275], ["Ba", "6c", 0, 0, 0.292], ["Sc", "6c", 0, 0, 0.4127], ["Ta", "3a", 0, 0, 0], ["Ta", "3b", 0, 0, 0.5], ["S", "18h", 0.1629, 0.8371, 0.0398], ["S", "18h", 0.165, 0.835, 0.4591]], "relaxed_in": "r²SCAN", "starting_structure": "a calculated one from the Alexandria database"}, "values": {"bulk_modulus_GPa": null, "shear_modulus_GPa": null, "young_modulus_GPa": null, "poisson_ratio": null, "elastically_stable": null, "elastic_constants_GPa": null, "density_g_per_cm3": 4.68}, "ground_state": {"method": "r²SCAN", "program": "dft", "energy_above_hull_meV_per_atom": 39, "magnetic_order": "none"}, "notes_on_the_results": {"notes": ["A strain of about 1% moves atoms by up to 0.68 Å, and that cell ends about 17 meV per atom below the relaxed crystal. So the crystal is unstable, or only a small barrier keeps it from a lower structure, and there are no reliable elastic constants. Atoms of the site S1, counting that element's sites in the structure's order, move furthest, one of them roughly along [1−2−1], under the strain ε₁ = −0.3%, ε₂ = −0.7%, ε₆ = −0.9% (x along a and y in the plane of a and b).", "A linear fit to the stresses all the same gives, in GPa, C₁₁ = 54.3, C₁₂ = 42.1, C₁₃ = 31.1, C₃₃ = 137, C₄₄ = −46.0, C₁₄ = 29.0 (atoms relaxed under strains of about 1%, x along a and y in the plane of a and b). By those the crystal would be mechanically unstable, but such a fit can't show that it is. These numbers may be far off, and don't count as results.", "That fit includes the lower structure's stress, so its numbers aren't this crystal's.", "The remaining notes are on the crystal's structure and ground state.", "In r²SCAN, a gap as narrow as this crystal's is often half the real one, or less."]}, "run_times": {"this_property": ["r²SCAN relaxation in a fixed cell for the elastic constants, 4 runs (20 atoms, 10×10×10 k-mesh, 10 steps): 1.9 to 2.7 min each on 16 vCPUs (AMD EPYC), summing to 8.9 min."]}}